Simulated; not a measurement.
{"formula": "Ti3Rh2Pt", "space_group": "P4/mmm", "property": "magnetic ground state among collinear orders", "method": {"name": "r²SCAN", "program": "dft", "known_error": "On metals with no moment on V to Ni or in an f shell in our tests, it told rightly whether a magnet has a net moment or is an antiferromagnet in 4 of 7, gave moments to 7 of 18 that have no magnetic order, and made weak magnets' moments several times too large. Its competing phases and elements may have used any of our builds. Put on one zero, their energies agreed within 0.13 meV per atom in nine of ten, but about one magnetic run in fifty ended in another state."}, "notes": ["The moments are spins alone, and a site's is that within a sphere whose radius is about 0.4 of its atom's shortest bond.", "A label such as Ti1 counts that element's sites, in the structure's order.", "The values with spin–orbit coupling rest on a further run, with no atom moved and the spins started along c. All the others leave it out.", "r²SCAN can give a metal moments that are too large, or that the real one lacks, and can choose the wrong order."], "caution": "Some of these results are doubtful; see the notes after them.", "structure": {"cell": {"a": 2.902, "c": 10.692}, "sites": [["Ti", "1a", 0, 0, 0], ["Ti", "2g", 0, 0, 0.3232], ["Rh", "2h", 0.5, 0.5, 0.1535], ["Pt", "1d", 0.5, 0.5, 0.5]], "relaxed_in": "r²SCAN", "starting_structure": "a calculated one from the Alexandria database"}, "values": {"magnetic_order": "antiferromagnetic", "kind_of_order_is_decided_in_this_method": false, "net_moment_μB_per_formula_unit": 0.0, "site_moments_μB": {"Ti1": [0.1, -0.1], "Ti2": [0.53, -0.53]}, "with_spin_orbit": {"sizes_of_spin_moments_μB": {"Ti": {"from": 0.08, "to": 0.54}}}, "without_it_on_the_same_k_points": {"sizes_of_spin_moments_μB": {"Ti": {"from": 0.08, "to": 0.55}}}, "list_of_orders": [{"order": "the ground state's order (spins opposed in none of the Ti2–Ti2 pairs at 2.91 Å, all at 3.78 Å, none at 6.89 Å and all at 6.93 Å)", "energy_meV_per_magnetic_atom": -2.8}, {"order": "spins opposed in none of the Ti2–Ti2 pairs at 2.91 Å, all at 3.78 Å, all at 6.89 Å and all at 6.93 Å", "energy_meV_per_magnetic_atom": -0.5}, {"order": "parallel spins", "energy_meV_per_magnetic_atom": 0}, {"order": "spins opposed in none of the Ti2–Ti2 pairs at 2.91 Å, none at 3.78 Å, all at 6.89 Å and none at 6.93 Å", "energy_meV_per_magnetic_atom": 3.4}]}, "ground_state": {"method": "r²SCAN", "program": "dft", "energy_above_hull_meV_per_atom": 35}, "notes_on_the_results": {"notes": ["By their coarse meshes of k-points, the list's energies can be several meV off.", "The magnetic order is undecided, since the lowest states are too close to rank with confidence. One of them has a net moment of 1.3 μB per formula unit, and the values are for another. Spins are parallel out to 2.90 Å, and opposed in all of the Ti2–Ti2 pairs at 3.78 Å and in none at 4.10 Å. The spins form (001) layers 3.8 to 6.9 Å apart, two up and two down.", "This is the lowest state found from 14 collinear starts. The list's distances and energies, per magnetic atom, are from rougher runs with fewer k-points, on the structure relaxed from parallel spins. With the two compared states relaxed and with the full k-points, this state lies 1.6 meV per magnetic atom below parallel spins. The list leaves out further states, from +13.9 up. The atoms that count as magnetic here are 2/3 of the Ti."]}}